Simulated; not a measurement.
{"material": "amorphous SiO₂/largely crystalline HfO₂ with an oxide layer of 75% Nb and 25% Al", "family": "dipole layers between amorphous silica and largely crystalline hafnia", "design": {"dopant": "Nb", "codopant": "Al", "share": 25}, "added_cations_1e14_per_cm2": {"Al": 1.81, "Nb": 5.44}, "method": "Learned potentials made this structure. NEP89 quenched the two films, and PET-MAD relaxed them, and then, with every mass set to 25 u, melted the middle of the stack at 5000 K, held it at 3200 K for 4.5 ps, cooled it to 1400 K in 9 ps and then to 100 K, and relaxed it. r²SCAN at 500 eV (PAW, Γ point, dipole correction) then relaxed it for up to 12 steps, towards 0.12 eV/Å. Atoms tagged 0 stayed where the potentials put them, and those tagged 2 moved as one body. The undoped stacks' and crystalline oxides' values were calculated beforehand in the DFT code, with the same PAW files. A threshold shift is the vacuum step of a blank, which is the same stack with a layer of HfO₂, less this stack's.", "check_against_measurements": "This method missed its check: for six elements, differences between mean shifts were 0.32 V off, where 0.25 was allowed and predicting no change gives 0.44. That supports a large change's direction, and not its size. The other quantities are unchecked. Measured with Al alone, in other stacks: +40 mV for each 10¹⁴/cm² (Suarez-Segovia et al., IEEE Electron Device Letters), and +0.12 V for 0.56 nm of its oxide (Zheng et al., IEEE Transactions on Electron Devices, 2022). No measured shift was compared for Nb.", "limits": "There is no silicon channel, gate metal or fixed charge, and the layer was put at the interface by hand. The potentials have no explicit long-range electrostatics. PET-MAD's energies favour large dipoles more than r²SCAN's do, so it probably exaggerates differences between layers. The slab's free faces can set its gap. The melt's height is fixed by an assumed volume for each oxide, which the added thickness mostly repeats.", "note": "This is one small glass. Its step scatters from glass to glass by 0.6 to 1.2 V, depending on the layer, so only the mean of many is a prediction. A state's shares are as the DFT code divides it among the atoms, and another division would give other shares.", "zero_of_the_shifts": "The blank only adds HfO₂ to HfO₂, which should shift nothing, yet its vacuum step lies 0.26 ± 0.05 V from that of the stack with no layer, for an unknown cause. So the zero of these shifts is unsure by about that much, and those from the blank were mostly more negative than the measured ones. This layer's mean shift is negative from the blank and positive from the stack with no layer, so the calculation doesn't show which way it moves a threshold.", "threshold_shift_of_all_cells_V": {"mean": -0.023, "standard_error": 0.067, "cells": 127, "mean_from_the_stack_with_no_layer": 0.238}, "r2SCAN": {"vacuum_step_hafnia_less_silica_eV": -1.536, "slab_gap_eV": 3.511, "highest_filled_state_shares": {"O": 0.96, "Si": 0.0, "Hf": 0.04, "Nb": 0.0, "Al": 0.0}, "lowest_empty_state_shares": {"O": 0.3, "Si": 0.0, "Hf": 0.07, "Nb": 0.63, "Al": 0.0}, "threshold_shift_V": 0.246, "largest_force_left_eV_per_angstrom": 0.365, "dopants": {"Al": {"effective_coordination_number": 4.3, "oxygen_bond_angstrom": 1.803, "share_of_its_oxygens_on_Si": 0.56, "share_of_its_oxygens_on_Hf": 0.44}, "Nb": {"effective_coordination_number": 4.67, "oxygen_bond_angstrom": 1.922, "share_of_its_oxygens_on_Si": 0.08, "share_of_its_oxygens_on_Hf": 0.76}}, "Si_O_Si_bridges": 43, "oxygens_on_one_Si": 10, "O_O_bonds": 0}, "structure_from_the_learned_potentials": {"cell_angstrom": [10.5, 10.5, 30.0], "elements": "O Si O Si O O O Si Si Si Si O O O O O O O Si O O O O O O O O Si Si O O O Si Si Si Si O O O O O Si O Si Si O O Si O O O Si Si Si O O Si O O O O O O O O O O Si Si O O Si O O O Hf Hf O O O O Hf Hf O O Hf O O O Hf Hf O Hf O O O O O O Hf Hf Hf O Hf Hf O O O O O O O O O Hf Hf Hf O O O O Hf Hf O O O Hf O O Hf O Hf Hf O Hf O O O O Hf O O O O Nb O O O Nb Al Nb Nb O O O O O Nb O O O O O Nb O O O Al O O", "tags": "00011100100010000111001100100010110000110000111000011111110011111011111012211122112222122111112111222211121111111112222122222211112121212212222211111111111111111111111111", "positions_angstrom": [[5.39, 8.342, 6.026], [2.246, 3.444, 6.11], [2.34, 6.485, 8.094], [2.418, 9.128, 11.521], [9.086, 5.395, 10.812], [5.533, 10.149, 12.264], [1.194, 2.421, 5.392], [0.856, 8.887, 6.608], [7.703, 4.798, 10.226], [4.861, 2.137, 6.724], [2.404, 6.354, 6.465], [0.125, 1.775, 7.717], [9.55, 9.654, 10.712], [1.341, 10.381, 6.171], [5.27, 7.155, 8.341], [6.27, 3.005, 6.736], [5.158, 4.375, 8.585], [4.136, 5.359, 12.265], [1.829, 1.543, 11.446], [5.831, 7.306, 12.788], [3.773, 2.955, 5.817], [7.704, 4.504, 8.62], [0.418, 0.993, 12.133], [0.896, 7.668, 17.591], [3.962, 6.274, 6.096], [1.108, 8.76, 8.206], [2.43, 8.154, 10.267], [6.443, 4.4, 7.589], [5.823, 9.786, 6.639], [7.312, 9.922, 6.051], [7.283, 0.413, 10.469], [1.628, 7.661, 5.87], [5.71, 5.718, 12.244], [7.432, 3.281, 12.594], [0.986, 2.712, 8.697], [5.941, 8.342, 9.197], [6.418, 5.698, 6.597], [5.719, 9.681, 8.268], [2.743, 0.176, 11.376], [0.985, 8.893, 12.324], [4.353, 1.982, 8.275], [0.433, 1.247, 6.214], [5.031, 0.62, 6.166], [8.786, 10.09, 6.603], [10.207, 9.988, 12.144], [5.059, 8.389, 10.522], [3.485, 8.448, 12.557], [1.553, 7.498, 9.107], [9.752, 8.802, 6.34], [9.444, 0.815, 5.751], [1.853, 4.984, 5.774], [9.76, 5.005, 17.393], [0.127, 5.23, 10.332], [5.104, 8.594, 12.109], [1.505, 1.773, 9.89], [2.381, 2.736, 12.329], [6.126, 0.998, 11.472], [5.196, 2.047, 10.621], [0.121, 3.906, 9.344], [8.699, 10.322, 8.219], [7.521, 8.399, 9.58], [6.458, 5.722, 10.769], [6.582, 4.603, 13.102], [0.288, 6.668, 9.592], [3.296, 3.796, 10.121], [2.088, 3.343, 7.709], [1.276, 5.236, 11.486], [8.266, 9.86, 9.713], [4.529, 3.074, 9.454], [7.564, 3.373, 10.972], [8.882, 3.116, 13.267], [5.295, 6.881, 6.739], [1.274, 9.943, 19.018], [7.687, 0.575, 24.604], [7.359, 9.325, 22.79], [2.009, 7.988, 19.258], [5.04, 2.34, 20.217], [1.21, 2.388, 19.101], [10.128, 0.58, 24.553], [4.83, 9.331, 22.594], [3.644, 3.934, 20.656], [1.912, 3.726, 15.522], [0.996, 4.075, 23.079], [2.436, 4.074, 24.606], [4.877, 7.579, 24.552], [8.833, 5.825, 24.179], [8.619, 1.884, 15.748], [7.687, 4.075, 24.608], [2.11, 2.325, 22.791], [10.076, 2.453, 20.353], [4.727, 4.514, 17.018], [9.422, 1.673, 18.426], [4.478, 1.326, 17.035], [5.73, 7.576, 20.89], [2.437, 0.574, 24.605], [0.122, 4.081, 16.429], [3.292, 8.356, 17.736], [0.827, 4.113, 20.954], [7.359, 2.326, 22.792], [3.581, 5.824, 24.18], [3.582, 9.323, 24.179], [6.246, 4.076, 23.081], [8.584, 7.246, 20.592], [9.897, 5.835, 20.564], [4.778, 5.752, 20.489], [2.109, 9.325, 22.791], [4.053, 2.98, 18.46], [4.82, 10.038, 16.063], [2.444, 1.102, 17.042], [5.805, 5.185, 18.77], [4.672, 0.572, 18.946], [3.483, 8.974, 20.28], [5.802, 8.552, 18.308], [0.036, 10.183, 16.448], [1.883, 7.118, 13.848], [0.996, 0.575, 23.08], [8.833, 2.325, 24.181], [10.128, 4.08, 24.55], [10.082, 2.332, 22.595], [2.978, 6.187, 19.643], [7.688, 7.575, 24.605], [0.997, 7.575, 23.077], [8.832, 9.325, 24.18], [2.437, 7.573, 24.603], [10.081, 9.334, 22.594], [10.08, 5.834, 22.594], [9.291, 9.152, 20.526], [8.748, 4.138, 20.42], [5.728, 0.586, 21.088], [2.251, 4.148, 19.214], [2.109, 5.823, 22.791], [9.762, 1.596, 14.151], [6.246, 7.575, 23.079], [8.346, 4.214, 17.866], [6.246, 0.574, 23.079], [8.086, 8.685, 16.31], [7.359, 5.824, 22.793], [10.128, 7.58, 24.55], [0.673, 7.611, 20.802], [3.582, 2.324, 24.181], [4.832, 2.331, 22.597], [4.877, 4.079, 24.552], [4.878, 0.576, 24.551], [4.83, 5.834, 22.596], [7.463, 9.366, 17.939], [3.12, 7.871, 15.075], [1.999, 5.245, 14.263], [9.318, 8.946, 18.493], [5.234, 9.42, 20.233], [7.22, 4.229, 19.485], [4.423, 8.192, 16.409], [0.824, 0.706, 17.831], [6.1, 2.932, 16.734], [9.251, 6.397, 16.787], [6.913, 0.568, 17.408], [6.825, 2.517, 19.24], [6.132, 4.176, 20.99], [10.031, 8.164, 16.476], [10.191, 0.546, 20.848], [6.672, 1.844, 12.757], [2.682, 4.758, 17.28], [0.192, 5.263, 18.742], [5.087, 6.38, 16.325], [7.828, 2.27, 17.337], [3.826, 3.046, 15.768], [0.28, 7.688, 14.787], [0.984, 2.143, 14.771], [2.808, 4.332, 11.686], [7.45, 9.695, 19.938], [9.323, 10.201, 13.444]]}, "structure_after_r2SCAN": {"cell_angstrom": [10.5, 10.5, 30.0], "elements": "O Si O Si O O O Si Si Si Si O O O O O O O Si O O O O O O O O Si Si O O O Si Si Si Si O O O O O Si O Si Si O O Si O O O Si Si Si O O Si O O O O O O O O O O Si Si O O Si O O O Hf Hf O O O O Hf Hf O O Hf O O O Hf Hf O Hf O O O O O O Hf Hf Hf O Hf Hf O O O O O O O O O Hf Hf Hf O O O O Hf Hf O O O Hf O O Hf O Hf Hf O Hf O O O O Hf O O O O Nb O O O Nb Al Nb Nb O O O O O Nb O O O O O Nb O O O Al O O", "tags": "00011100100010000111001100100010110000110000111000011111110011111011111012211122112222122111112111222211121111111112222122222211112121212212222211111111111111111111111111", "positions_angstrom": [[5.39, 8.342, 6.026], [2.246, 3.444, 6.11], [2.34, 6.485, 8.094], [2.371, 9.015, 11.653], [9.065, 5.414, 10.812], [5.603, 10.13, 12.245], [1.194, 2.421, 5.392], [0.856, 8.887, 6.608], [7.682, 4.785, 10.231], [4.861, 2.137, 6.724], [2.404, 6.354, 6.465], [0.125, 1.775, 7.717], [9.597, 9.462, 10.586], [1.341, 10.381, 6.171], [5.27, 7.155, 8.341], [6.27, 3.005, 6.736], [5.158, 4.375, 8.585], [4.098, 5.214, 12.309], [1.67, 1.422, 11.439], [5.79, 7.245, 12.773], [3.773, 2.955, 5.817], [7.704, 4.504, 8.62], [0.213, 0.875, 12.014], [0.402, 6.712, 17.438], [3.962, 6.274, 6.096], [1.108, 8.76, 8.206], [2.377, 8.056, 10.359], [6.443, 4.4, 7.589], [5.823, 9.786, 6.639], [7.312, 9.922, 6.051], [7.359, 0.38, 10.465], [1.628, 7.661, 5.87], [5.652, 5.664, 12.252], [7.45, 3.281, 12.613], [0.986, 2.712, 8.697], [5.941, 8.342, 9.197], [6.418, 5.698, 6.597], [5.719, 9.681, 8.268], [2.585, 0.079, 11.402], [0.898, 8.762, 12.38], [4.353, 1.982, 8.275], [0.433, 1.247, 6.214], [5.031, 0.62, 6.166], [8.786, 10.09, 6.603], [10.134, 9.816, 12.06], [5.072, 8.372, 10.522], [3.553, 8.522, 12.615], [1.553, 7.498, 9.107], [9.752, 8.802, 6.34], [9.444, 0.815, 5.751], [1.853, 4.984, 5.774], [9.29, 4.058, 17.323], [0.092, 5.223, 10.321], [5.1, 8.584, 12.112], [1.475, 1.756, 9.88], [2.218, 2.625, 12.331], [6.188, 0.962, 11.452], [5.262, 2.047, 10.622], [0.121, 3.906, 9.344], [8.699, 10.322, 8.219], [7.521, 8.353, 9.537], [6.408, 5.654, 10.775], [6.551, 4.561, 13.099], [0.299, 6.633, 9.584], [3.287, 3.732, 10.14], [2.088, 3.343, 7.709], [1.21, 5.221, 11.581], [8.288, 9.796, 9.684], [4.548, 3.06, 9.46], [7.639, 3.365, 10.996], [8.849, 3.11, 13.377], [5.295, 6.881, 6.739], [0.821, 8.976, 18.862], [7.137, -0.404, 24.532], [6.808, 8.346, 22.719], [1.54, 7.006, 19.098], [4.553, 1.368, 20.109], [0.73, 1.44, 19.026], [9.577, -0.399, 24.481], [4.28, 8.352, 22.523], [3.152, 2.964, 20.574], [1.52, 2.957, 15.446], [0.446, 3.096, 23.008], [1.886, 3.095, 24.534], [4.327, 6.601, 24.481], [8.282, 4.846, 24.108], [8.219, 1.179, 15.656], [7.136, 3.096, 24.536], [1.559, 1.346, 22.72], [9.604, 1.478, 20.276], [4.295, 3.615, 16.932], [8.945, 0.703, 18.362], [3.975, 0.41, 16.933], [5.224, 6.604, 20.827], [1.886, -0.405, 24.534], [-0.322, 3.164, 16.337], [2.807, 7.268, 17.515], [0.33, 3.146, 20.879], [6.809, 1.347, 22.721], [3.031, 4.845, 24.109], [3.032, 8.344, 24.108], [5.696, 3.098, 23.009], [8.105, 6.291, 20.531], [9.414, 4.876, 20.491], [4.285, 4.779, 20.419], [1.558, 8.346, 22.719], [3.582, 2.062, 18.355], [4.334, 9.103, 15.986], [1.961, 0.22, 16.916], [5.347, 4.257, 18.688], [4.201, -0.33, 18.818], [3.0, 8.029, 20.097], [5.3, 7.628, 18.302], [-0.463, 9.215, 16.41], [1.17, 6.29, 13.64], [0.445, -0.404, 23.008], [8.282, 1.347, 24.109], [9.577, 3.101, 24.478], [9.531, 1.353, 22.524], [2.494, 5.23, 19.588], [7.137, 6.596, 24.533], [0.446, 6.596, 23.006], [8.282, 8.346, 24.108], [1.886, 6.595, 24.532], [9.53, 8.355, 22.522], [9.53, 4.855, 22.522], [8.836, 8.178, 20.424], [8.264, 3.176, 20.354], [5.214, -0.39, 20.994], [1.778, 3.188, 19.137], [1.559, 4.845, 22.719], [9.358, 1.294, 14.054], [5.696, 6.596, 23.008], [7.887, 3.266, 17.81], [5.695, -0.404, 23.007], [7.536, 7.7, 16.234], [6.809, 4.845, 22.722], [9.577, 6.601, 24.479], [0.186, 6.656, 20.668], [3.031, 1.345, 24.11], [4.281, 1.352, 22.525], [4.326, 3.1, 24.481], [4.327, -0.402, 24.48], [4.28, 4.855, 22.524], [6.956, 8.388, 17.865], [2.58, 7.107, 14.7], [1.547, 4.532, 14.251], [8.818, 7.926, 18.377], [4.76, 8.434, 20.138], [6.75, 3.27, 19.407], [3.834, 7.256, 16.086], [0.349, -0.226, 17.721], [5.644, 2.009, 16.667], [8.752, 5.443, 16.71], [6.498, -0.395, 17.272], [6.35, 1.565, 19.153], [5.627, 3.205, 20.902], [9.489, 7.225, 16.397], [9.81, -0.434, 20.777], [6.758, 1.797, 12.746], [2.244, 3.87, 17.225], [-0.271, 4.316, 18.666], [4.567, 5.468, 16.104], [7.352, 1.312, 17.266], [3.394, 2.198, 15.664], [-0.382, 6.837, 14.611], [0.643, 1.356, 14.67], [2.794, 4.184, 11.72], [7.005, 8.764, 19.863], [9.067, 9.961, 13.226]]}, "run_times": ["melt and quench of 2 cells with the learned potential PET-MAD, 64 runs (170 atoms): 2,141 to 6,332 s each on 4 vCPUs (AMD EPYC, Intel Xeon).", "r²SCAN relaxation, 128 runs (170 atoms): 119 to 1,205 s each on 16 vCPUs (AMD EPYC, Intel Xeon).", "HSE06 single point, 4 runs (170 atoms): 407 to 812 s each on 16 vCPUs (AMD EPYC)."]}